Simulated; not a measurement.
{"formula": "C8H12CuN6O6", "space_group": "P-1", "property": "effective masses", "method": {"name": "r²SCAN+rVV10 without spin–orbit coupling or phonons, as the bare bands' conductivity masses, averaged over each edge's carriers at 300 K", "program": "The DFT code and BoltzTraP2 26.3.1"}, "notes": ["A carrier's mass is the harmonic mean over directions.", "The distance to the next band is the least at one k-point, among the states within 0.1 eV of the edge.", "A density-of-states mass is that of one band with both spins which would hold as many carriers.", "The moments are held in their order, which a real crystal may have lost at 300 K. Another order, even of nearly the same energy, can halve or double a heavy mass.", "Values are capped at 50 mₑ. A heavier mass is only rough, and the interpolation's noise can make it far too light.", "Coordinates of k are in the reciprocal axes of the conventional cell.", "The remaining notes are on the crystal's structure and ground state.", "Without a U, the gap in r²SCAN+rVV10 of a compound with moments on an open d shell can be several times too narrow.", "r²SCAN+rVV10 can choose the wrong magnetic order, or give one to a crystal that really has none."], "caution": "Some of these results are doubtful; see the notes after them.", "structure": {"cell": {"a": 5.032, "b": 6.765, "c": 9.776, "alpha": 75.54, "beta": 82.21, "gamma": 79.06}, "sites": [["Cu", "1a", 0, 0, 0], ["C", "2i", 0.0335, 0.4274, 0.293], ["C", "2i", 0.0546, 0.6271, 0.2095], ["C", "2i", 0.2199, 0.7619, 0.2418], ["C", "2i", 0.4876, 0.8125, 0.4069], ["O", "2i", 0.252, 0.388, 0.9326], ["O", "2i", 0.3534, 0.6779, 0.3552], ["O", "2i", 0.3784, 0.7963, 0.8757], ["N", "2i", 0.008, 0.2634, 0.3597], ["N", "2i", 0.0924, 0.2879, 0.8994], ["N", "2i", 0.2168, 0.9435, 0.1608], ["H", "2i", 0.3315, 0.0368, 0.1852], ["H", "2i", 0.3077, 0.6834, 0.8561], ["H", "2i", 0.3342, 0.9331, 0.4392], ["H", "2i", 0.3649, 0.1195, 0.675], ["H", "2i", 0.4129, 0.2865, 0.5028], ["H", "2i", 0.5041, 0.7284, 0.9484]], "relaxed_in": "r²SCAN+rVV10", "starting_structure": "a measured one from the Crystallography Open Database"}, "values": {"electron_mass_mₑ": 30, "electron_masses_by_direction_mₑ": {"at 8° from a": 15, "at 18° from [01−1]": 42, "at 7° from [1−1−1]": "over 50"}, "electron_density_of_states_mass_mₑ": 8.9, "effective_density_of_conduction_states_at_300_K_per_cm3": 6.6e+20, "conduction_bottom_at": "zone-boundary point k = (0, 0.5, 0.5)", "distance_to_the_next_conduction_band_of_its_spin_eV": 0.11, "distance_to_the_conduction_bottom_of_the_other_spin_eV": 0.11, "hole_mass_mₑ": 43, "hole_masses_by_direction_mₑ": {"at 3° from a": 16, "at 11° from [01−1]": "over 50", "at 15° from [1−1−1]": "over 50"}, "hole_density_of_states_mass_mₑ": 12, "effective_density_of_valence_states_at_300_K_per_cm3": 1.1e+21, "valence_top_at": "zone-boundary point k = (0.5, 0, 0)", "distance_to_the_next_valence_band_of_its_spin_eV": 0.81, "distance_to_the_valence_top_of_the_other_spin_eV": 0.35}, "ground_state": {"method": "r²SCAN+rVV10", "program": "dft", "energy_above_hull_meV_per_atom": 362, "magnetic_order": "ferromagnetic", "kind_of_order_is_decided_in_this_method": false}, "notes_on_the_results": {"notes": ["Electrons, whose edge lies at the zone-boundary point k = (0, 0.5, 0.5): 14.6 mₑ at 8° from a, 42.3 at 18° from [01−1] and 140 at 7° from [1−1−1], with a harmonic mean of 30.2. Their density-of-states mass, that of one band with both spins which would hold as many carriers as all their valleys do, is 8.87 mₑ. At the edge's own wavevector, the next band of its spin lies 0.54 eV higher. Among the states within 0.1 eV of the edge, that vertical distance falls to about 0.11 eV. The other spin's edge lies about 0.11 eV higher.", "Holes, whose edge lies at the zone-boundary point k = (0.5, 0, 0): 16.1 mₑ at 3° from a, 180 at 11° from [01−1] and 670 at 15° from [1−1−1], with a harmonic mean of 43.4. Their density-of-states mass, that of one band with both spins which would hold as many carriers as all their valleys do, is 12.3 mₑ. At the edge's own wavevector, the next band of its spin lies 0.95 eV lower. Among the states within 0.1 eV of the edge, that vertical distance falls to about 0.81 eV. The other spin's edge lies about 0.35 eV lower.", "HSE06 puts the conduction bottom at zone-boundary point k = (0.5, 0.5, 0), so the electrons' masses may differ from these.", "HSE06 puts the valence top at zone-boundary point k = (0.5, 0.5, 0), so the holes' masses may differ from these.", "The gap of these bands, 1.49 eV, is well under HSE06's, 3.19, but HSE06 can overstate the gaps of such compounds, so either may be the nearer.", "The remaining notes are on the crystal's structure and ground state.", "Its volume ends 5% smaller than in the measured structure from which it began. The calculation leaves out thermal and zero-point expansion.", "The magnetic order is undecided, since the lowest states are too close to rank with confidence.", "The gap depends on the order: in r²SCAN+rVV10 and on the same k-points, another state, with opposed spins and no net moment, has a gap that is 0.07 eV wider."], "on_the_method": {"known_error": "We have no test on magnets or on crystals of molecules or on bands as narrow as its electrons' and holes', whose masses depend strongly on the functional, and whose real carriers often hop as small polarons."}}, "run_times": {"this_property": ["r²SCAN+rVV10 single point with band energies, 4 runs (33 atoms, 144 k-points, spin-polarised): from 34 s (bands at 86 k-points) to 44 s (bands at 320 k-points) on 16 vCPUs (AMD EPYC), summing to 2.5 min.", "BoltzTraP2, band interpolation and Boltzmann transport (33 atoms, 6 bands, 204 irreducible k-points): 5 s on 4 vCPUs (AMD EPYC).", "Together these used 40 vCPU-minutes."]}}